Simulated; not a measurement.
{"formula": "C22H32F12N8P2Pd", "space_group": "P-1", "property": "relaxed structure and formation energy", "method": {"name": "r²SCAN+rVV10", "program": "dft", "known_error": "On molecular and organic crystals with hydrogen in our tests, none with a Hubbard U, it put 14 formation energies 0.1 eV per atom below their measured enthalpies, and made volumes 5% too small, on average. Its competing phases and elements may have used any of our builds. Put on one zero, their energies agreed within 0.13 meV per atom in nine of ten, but about one magnetic run in fifty ended in another state."}, "notes": ["The hull is built from a list of measured and predicted phases of these elements, in the same method. Most of those were relaxed by a learned potential and then loosely by DFT, which in a few left the potential's cell as it was.", "In our tests the cohesive energies of 22 transition metals missed by 0.4 eV per atom on average, and a compound carries its elements' errors in proportion.", "The formation energy leaves out zero-point energy, which matters with so much hydrogen.", "The cohesive energy is relative to free atoms, and not to free molecules.", "An organic compound can lie far above the hull and still keep, since its bonds change only over high barriers.", "The groups are judged by their atoms' distances, and leave out bonds to metals.", "A label such as N1 counts that element's sites, in the structure's order.", "Our list of phases has no other structure of this formula, so none was compared.", "In a crystal of molecules, the gap in r²SCAN+rVV10 was typically 35 to 45% narrower than by G₀W₀ in our tests."], "structure": {"cell": {"a": 7.629, "b": 9.774, "c": 10.922, "alpha": 62.3, "beta": 76.76, "gamma": 92.08}, "sites": [["N", "2i", 0.0776, 0.6722, 0.1279], ["N", "2i", 0.1235, 0.8001, 0.2587], ["N", "2i", 0.1603, 0.7705, 0.8986], ["N", "2i", 0.2528, 0.0367, 0.1708], ["H", "2i", 0.0529, 0.1771, 0.2905], ["H", "2i", 0.0484, 0.5596, 0.348], ["H", "2i", 0.1258, 0.3273, 0.7068], ["H", "2i", 0.1223, 0.7208, 0.6731], ["H", "2i", 0.1326, 0.9206, 0.5537], ["H", "2i", 0.1826, 0.9944, 0.7326], ["H", "2i", 0.178, 0.4533, 0.1855], ["H", "2i", 0.2106, 0.2641, 0.0489], ["H", "2i", 0.2804, 0.5793, 0.8875], ["H", "2i", 0.2515, 0.6891, 0.4308], ["H", "2i", 0.3478, 0.8859, 0.698], ["H", "2i", 0.3992, 0.2463, 0.1203], ["H", "2i", 0.3724, 0.1769, 0.8771], ["H", "2i", 0.4127, 0.994, 0.321], ["H", "2i", 0.4379, 0.8424, 0.0513], ["H", "2i", 0.5026, 0.345, 0.8531], ["Pd", "1a", 0, 0, 0], ["C", "2i", 0.0195, 0.6672, 0.2667], ["C", "2i", 0.0786, 0.8021, 1.0038], ["C", "2i", 0.0934, 0.832, 0.667], ["C", "2i", 0.1322, 0.9481, 0.153], ["C", "2i", 0.1597, 0.5618, 0.1008], ["C", "2i", 0.2035, 0.88, 0.7439], ["C", "2i", 0.2105, 0.6236, 0.9557], ["C", "2i", 0.2358, 0.7957, 0.3426], ["C", "2i", 0.3258, 0.2019, 0.068], ["C", "2i", 0.3172, 0.9456, 0.2869], ["C", "2i", 0.4482, 0.2216, 0.9283], ["P", "2i", 0.393, 0.313, 0.4364], ["F", "2i", 0.185, 0.223, 0.493], ["F", "2i", 0.3166, 0.4767, 0.3959], ["F", "2i", 0.3837, 0.2861, 0.5949], ["F", "2i", 0.4034, 0.3396, 0.2757], ["F", "2i", 0.3996, 0.5947, 0.624], ["F", "2i", 0.4673, 0.1494, 0.4749]], "relaxed_in": "r²SCAN+rVV10", "before_relaxation": {"source": "a measured one from the Crystallography Open Database", "space_group": "P-1", "cell": {"a": 7.999, "b": 10.166, "c": 11.007, "alpha": 62.88, "beta": 76.97, "gamma": 89.55}, "sites": [["N", "2i", 0.0886, 0.6881, 0.1156], ["N", "2i", 0.1346, 0.8089, 0.2478], ["N", "2i", 0.1603, 0.781, 0.8922], ["N", "2i", 0.2491, 0.0305, 0.1684], ["H", "2i", 0.0249, 0.162, 0.302], ["H", "2i", 0.0593, 0.5919, 0.3257], ["H", "2i", 0.0859, 0.3061, 0.7238], ["H", "2i", 0.1183, 0.7375, 0.6804], ["H", "2i", 0.1314, 0.9031, 0.5645], ["H", "2i", 0.1683, 0.9824, 0.7274], ["H", "2i", 0.1822, 0.4867, 0.1507], ["H", "2i", 0.2096, 0.2425, 0.0521], ["H", "2i", 0.262, 0.5918, 0.8948], ["H", "2i", 0.2672, 0.7174, 0.4043], ["H", "2i", 0.319, 0.8931, 0.6982], ["H", "2i", 0.3621, 0.2285, 0.1239], ["H", "2i", 0.3822, 0.1758, 0.8916], ["H", "2i", 0.3955, 0.9714, 0.3145], ["H", "2i", 0.4653, 0.8369, 0.037], ["H", "2i", 0.4704, 0.3184, 0.8824], ["Pd", "1a", 0, 0, 0], ["C", "2i", 0.0367, 0.6852, 0.2533], ["C", "2i", 0.0862, 0.8138, 0.9954], ["C", "2i", 0.0962, 0.8365, 0.6638], ["C", "2i", 0.1357, 0.9501, 0.1477], ["C", "2i", 0.1648, 0.5809, 0.0859], ["C", "2i", 0.1965, 0.8848, 0.74], ["C", "2i", 0.2086, 0.6386, 0.9464], ["C", "2i", 0.2457, 0.8021, 0.3295], ["C", "2i", 0.3084, 0.189, 0.075], ["C", "2i", 0.316, 0.9408, 0.28], ["C", "2i", 0.4354, 0.2138, 0.9409], ["P", "2i", 0.3773, 0.3133, 0.4286], ["F", "2i", 0.1838, 0.2556, 0.4689], ["F", "2i", 0.3239, 0.4706, 0.396], ["F", "2i", 0.3599, 0.2726, 0.5865], ["F", "2i", 0.3975, 0.3509, 0.2706], ["F", "2i", 0.4274, 0.6293, 0.6109], ["F", "2i", 0.4339, 0.1553, 0.4594]]}}, "values": {"formation_energy_eV_per_atom": -0.607, "energy_above_hull_meV_per_atom": 193, "cohesive_energy_eV_per_atom": 4.57, "band_gap_eV": 3.67, "gap_is_direct": false, "least_direct_gap_eV": 3.75, "density_g_per_cm3": 1.93, "volume_Å3_per_atom": 8.99, "magnetic_order": "none", "covalent_groups_of_non_metals_per_formula_unit": {"C11H16N4": 2, "PF6": 2}, "dimensions_of_bonding": 0, "is_polar": false, "nearest_neighbours_Å": {"H–C": 1.08, "N–C": 1.35, "P–F": 1.61, "Pd–C": 2.02}, "neighbours": {"N1, N2, N3 and N4": "3 C at 1.35 to 1.47 Å", "H1, H2, H3, H4, H5, H6, H7, H8, H9, H10, H11, H12, H13, H14, H15 and H16": "1 C at 1.08 to 1.09 Å", "Pd": "4 C (2 at 2.02 and 2 at 2.03 Å) [PdC₄ square, angles 84 to 96°]", "C1": "2 H at 1.09 Å (111° apart) and 2 N at 1.45 and 1.46 Å (N–C–N 109°)", "C2 and C4": "2 N at 1.35 to 1.36 Å (105° apart) and 1 Pd at 2.02 to 2.03 Å", "C3 and C11": "3 H at 1.09 Å and 1 C at 1.51 to 1.52 Å", "C5, C7, C8 and C10": "1 H at 1.08 Å, 1 C at 1.35 to 1.36 Å and 1 N at 1.38 Å (C–C–N 106 to 107°)", "C6 and C9": "2 H at 1.09 Å (108° apart), 1 N at 1.46 to 1.47 Å and 1 C at 1.51 to 1.52 Å (N–C–C 111 to 114°)", "P": "6 F (2 at 1.61, 3 at 1.62 and 1 at 1.63 Å)", "F1, F2, F3, F4, F5 and F6": "1 P at 1.61 to 1.63 Å"}, "lowest_mixture_of_other_formulas": [{"formula": "NH4F", "space_group": "P-43m", "share_of_atoms": 0.545, "formation_energy_eV_per_atom": -0.962, "structure_is_from": "our own calculations"}, {"formula": "C", "share_of_atoms": 0.282}, {"formula": "PNH3F5", "space_group": "P2_1/c", "share_of_atoms": 0.13, "formation_energy_eV_per_atom": -1.989, "structure_is_from": "the Materials Project"}, {"formula": "CH4", "space_group": "I-43m", "share_of_atoms": 0.016, "formation_energy_eV_per_atom": -0.258, "structure_is_from": "the Materials Project"}, {"formula": "PdP2", "space_group": "C2/c", "share_of_atoms": 0.016, "formation_energy_eV_per_atom": -0.493, "structure_is_from": "the Materials Project"}, {"formula": "Pd3P", "space_group": "Pnma", "share_of_atoms": 0.01, "formation_energy_eV_per_atom": -0.513, "structure_is_from": "the Materials Project"}], "energy_above_that_mixture_meV_per_atom": 193}, "measured": ["Measured at an unlisted temperature: a = 7.999 Å, b = 10.166 Å, c = 11.007 Å, α = 62.88°, β = 76.97° and γ = 89.55° (Chen et al., Dalton transactions, 2012; COD 7029965). The relaxed volume is 10.3% smaller. In the measured cell, the relaxed fractional coordinates put the farthest atom 0.37 Å from its measured place. One P atom's 6 nearest F in the measured crystal lie at a mean of 1.56 Å, and in the relaxed one the same atoms lie at a mean of 1.62 Å. Either the calculation or the measurement may be at fault, since published coordinates are often much less sure than the cell."], "notes_on_the_results": {"notes": ["DFT reaches this structure both by itself and after a learned potential has taken the relaxation's first steps. No distortion of lower symmetry was looked for, except any that an order of spins or orbitals brings, so the crystal may be unstable against one.", "Its volume ends 10% smaller than in the measured structure from which it began. The calculation leaves out thermal and zero-point expansion.", "The strongest bonds, judged by their lengths, form separate PdC₂₂N₈H₃₂ and PF₆ groups, and the shortest contact between those is H–H at 2.05 Å. That joins two of one kind of part, and not parts of different kinds. Between atoms other than H it is F–F at 2.80 Å.", "The formation energy is relative to N₂ molecules, H₂ molecules, fcc Pd (ferromagnetic in r²SCAN+rVV10, unlike the real metal; the moments lower that metal by about 10 meV per Pd atom), graphite, black P (measured enthalpies usually start from red P or else from white P, which lies higher) and F₂ molecules.", "The NH₄F in the mixture lies 11 meV per atom below a measured form, which is in space group P6_3mc (COD 2107259).", "No moments survive from a start with parallel spins.", "The band gap is indirect, from the zone-boundary point k = (0, 0.5, 0) to the zone-boundary point k = (0.5, 0, 0.5). The least direct gap lies at the zone-boundary point k = (0.5, 0, 0.5). Here k is in the reciprocal axes of the conventional cell."]}, "run_times": {"relaxation_and_ground_state": ["The learned potential PET-MAD, first guess at the structure, which DFT may not use (77 atoms): 62 s on 4 vCPUs (AMD EPYC).", "r²SCAN+rVV10 single point, 2 runs (77 atoms, 18 k-points, spin-polarised): 33 to 43 s each on 16 vCPUs (Intel Xeon).", "r²SCAN+rVV10 relaxation, 5 runs (77 atoms): from 16 s (18 k-points, 2 steps) to 66 s (18 k-points, 13 steps) on 16 vCPUs (Intel Xeon), summing to 3.2 min.", "r²SCAN+rVV10 single point with band energies, 2 runs (77 atoms, 18 k-points): 64 s (bands at 50 k-points) and 73 s (bands at 78 k-points) on 16 vCPUs (Intel Xeon).", "Together these used 1.9 vCPU-hours."]}}